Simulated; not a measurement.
{"formula": "Cd7ZnTe8", "space_group": "F-43m", "property": "vacancy", "of": {"defect": "Cd vacancy", "site": ["Cd", "4a", 0, 0, 0], "charge": 0}, "method": {"name": "r²SCAN+rVV10 supercell, relaxed in a fixed cell", "program": "dft", "known_error": "In 25 pure metals the vacancy's energy was 0.3 eV from the measured one on average and up to 1.1 eV off, and five vacancies other than O's in compounds with a gap were 0.2 to 1.1 eV too low; no alloy or metallic compound was checked, and of magnetic compounds only two oxides, whose O vacancies were 0.3 and 0.9 eV too high."}, "notes": ["It is in a supercell of 64 atoms that repeats every 12.9 Å.", "In the compound the chemical potential of Cd is at most its element's, and wherever it is lower, the vacancy costs less by as much.", "A hybrid might put the form with bonded anions lowest, since a functional without exact exchange favours holes that are spread out. HSE with 34.5% exact exchange and spin–orbit coupling puts the Te–Te pair of CdTe's Cd vacancy 0.52 eV under the tetrahedral form (Kavanagh et al., arXiv:2103.00984).", "This functional tends to spread holes that may really be localised, with a distortion and a deep level, and no starting structure was made to localise a single one.", "Only the neutral defect was calculated, though in a crystal with a gap a charged one may cost less.", "An element's sites are numbered in the order in which the structure lists them.", "The values leave out spin–orbit coupling.", "The remaining notes are on the crystal's structure and ground state.", "Without spin–orbit coupling, a narrow gap in r²SCAN+rVV10 of a compound of Sb, Te, Hg or Tl can be too wide as well as too narrow.", "With spin–orbit coupling a gap in r²SCAN+rVV10 is usually too narrow, so it needn't be nearer the real one than the gap without."], "caution": "The crystal's structure or ground state is in some doubt; see the notes after the results.", "structure": {"cell": {"a": 12.924}, "sites": [["Cd", "4a", 0, 0, 0], ["Cd", "24g", 0.0015, 0.25, 0.25], ["Zn", "4b", 0.5, 0.5, 0.5], ["Te", "16e", 0.3804, 0.3804, 0.3804], ["Te", "16e", 0.8749, 0.8749, 0.8749]], "relaxed_in": "r²SCAN+rVV10", "starting_structure": "an ordered model of a disordered alloy, made by putting other elements into a structure from the Materials Project or the Crystallography Open Database and relaxing it with the learned potential PET-OMat"}, "values": {"formation_energy_with_its_atom_put_in_its_element_eV": 2.67, "the_same_with_no_atom_moved_eV": 3.2, "element_as": "hcp Cd (space group P6_3/mmc)", "change_of_net_moment_muB": 0.0}, "ground_state": {"method": "r²SCAN+rVV10", "program": "dft", "energy_above_hull_meV_per_atom": 7, "magnetic_order": "none"}, "notes_on_the_results": {"notes": ["Of the sites that DFT relaxed, the cheapest is Cd1.", "Relaxing moves the nearest atoms: 4 Te by 0.35 Å inwards.", "The crystal's gap in r²SCAN+rVV10 is 1.19 eV, and the vacancy leaves 2.0 holes in the valence band or near it. Electrons or holes crowd the band of so small a cell, and an estimate of that, 0.07 eV, has been taken off the energy.", "A learned potential (PET-OMat) gave DFT its first guesses, and found no other low minimum by pushing the atoms around this vacancy. From the undistorted crystal, DFT reached the same energy. Four further starting structures for DFT had a new bond between two of the vacancy's anions. Those gave no clearly lower form. Also relaxed: Cd2 from its first guess, 0.04 eV higher (its largest move is Te's 0.35 Å); Cd2 from a starting structure with bonded anions, 0.21 eV higher (its largest move is Te's 0.99 Å and its shortest new contact is Te–Te at 2.81 Å); Cd1 from a starting structure with bonded anions, 0.28 eV higher (its largest move is Te's 0.88 Å and its shortest new contact is Te–Te at 2.83 Å); Cd2 from a starting structure with bonded anions, 0.34 eV higher; Cd2 from a starting structure with bonded anions, 0.36 eV higher.", "The remaining notes are on the crystal's structure and ground state.", "The ground state's band edges weren't searched for again with spin–orbit coupling, so its gap with that may be too wide."]}, "run_times": {"this_property": ["The learned potential PET-OMat, relaxations of a supercell with a vacancy (63 atoms, 2 defect positions): 33 s on 16 vCPUs (AMD EPYC).", "r²SCAN+rVV10 relaxation in a fixed cell, 9 runs (4 k-points): from 33 s (63 atoms, 4 steps) to 69 s (63 atoms, 6 steps) on 16 vCPUs (AMD EPYC), summing to 7.8 min.", "r²SCAN+rVV10 single point, 19 runs (63 atoms): from 25 s (4 k-points) to 83 s (3×3×3 k-mesh) on 16 vCPUs (AMD EPYC), summing to 19 min.", "r²SCAN+rVV10 single point, 2 runs: 21 s (16 atoms, 108 k-points) and 56 s (63 atoms, 4 k-points) on 4 vCPUs.", "Together these used 7.3 vCPU-hours.", "Its runs, timed or not, include those on the perfect crystal, but not any shared ones behind its element's energy."]}}